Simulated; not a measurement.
{"formula": "Rb2Au2SnS4", "space_group": "P-1", "property": "relaxed structure and formation energy", "method": {"name": "r²SCAN+rVV10", "program": "our DFT code"}, "notes": ["A learned potential took the relaxation's first steps, and DFT finished it. No distortion of lower symmetry was looked for, except any that an order of spins or orbitals brings, so the crystal may be unstable against one.", "The values with spin–orbit coupling rest on a further run, with no atom moved. All the others leave it out. In our tests on six compounds, our DFT code and VASP differed by 0.01 eV per atom on average in the coupling's effect on the formation energy.", "The hull is built from a list of measured and predicted phases of these elements, in the same method. Most of those were relaxed by a learned potential and then loosely by DFT, which in a few left the potential's cell as it was.", "In our tests the cohesive energies of 22 transition metals missed by 0.4 eV per atom on average, and a compound carries its elements' errors in proportion.", "A label such as Rb1 counts that element's sites, in the structure's order.", "The formation energy is relative to bcc Rb, fcc Au, grey Sn and orthorhombic S₈.", "Our list of phases has no other structure of this formula, so none was compared.", "The gap in r²SCAN+rVV10 is typically 20 to 30% too narrow, by our tests."], "values": {"formation_energy_eV_per_atom": -0.797, "energy_above_hull_meV_per_atom": 0, "cohesive_energy_eV_per_atom": 3.58, "band_gap_eV": 2.04, "gap_is_direct": false, "least_direct_gap_eV": 2.27, "density_g_per_cm3": 5.31, "volume_Å3_per_atom": 28.22, "magnetic_order": "none", "formation_energy_with_spin_orbit_eV_per_atom": -0.787, "band_gap_with_spin_orbit_eV": 1.98, "least_direct_gap_with_spin_orbit_eV": 2.18, "dimensions_of_bonding": 3, "is_polar": false, "nearest_neighbours_Å": {"Au–S": 2.3, "Sn–S": 2.4, "Rb–S": 3.31}, "neighbours": {"Rb1": "7 S at 3.31 to 3.71 Å and 2 Au at 3.55 and 3.70 Å", "Rb2": "7 S at 3.31 to 3.84 Å and 1 Au at 3.70 Å", "Au1 and Au2": "2 S at 2.30 to 2.31 Å (174 to 175° apart)", "Sn": "4 S (1 at 2.40, 1 at 2.42 and 2 at 2.43 Å) [SnS₄ tetrahedron]", "S1 and S2": "1 Au at 2.30 to 2.31 Å, 1 Sn at 2.42 to 2.43 Å (Au–S–Sn 93 to 95°) and 4 Rb at 3.31 to 3.84 Å", "S3 and S4": "1 Au at 2.30 to 2.31 Å, 1 Sn at 2.40 to 2.43 Å (Au–S–Sn 93 to 100°) and 3 Rb at 3.31 to 3.37 Å"}, "shortest_distances_of_other_pairs_Å": {"Au–Au": 3.39, "Au–Sn": 3.42, "Rb–Rb": 3.83}, "lowest_mixture_of_other_formulas": [{"formula": "Rb4Au6S5", "space_group": "P-62c", "share_of_atoms": 0.417, "formation_energy_eV_per_atom": -0.715, "structure_is_from": "the Materials Project"}, {"formula": "RbAuSnS3", "space_group": "P4cc", "share_of_atoms": 0.333, "formation_energy_eV_per_atom": -0.727, "structure_is_by_analogy": true}, {"formula": "Rb2Sn2S5", "space_group": "C2/c", "share_of_atoms": 0.25, "formation_energy_eV_per_atom": -0.938, "structure_is_by_analogy": true}], "energy_above_that_mixture_meV_per_atom": -22}, "structure": {"cell": {"a": 7.383, "b": 8.446, "c": 9.24, "alpha": 71.98, "beta": 81.65, "gamma": 68.07}, "sites": [["Rb", "2i", 0.0363, 0.2526, 0.0811], ["Rb", "2i", 0.216, 0.1821, 0.5792], ["Au", "2i", 0.2731, 0.6661, 0.5782], ["Au", "2i", 0.4659, 0.2942, 0.1697], ["Sn", "2i", 0.3752, 0.7229, 0.194], ["S", "2i", 0.2118, 0.5084, 0.2554], ["S", "2i", 0.2453, 0.9072, 0.3682], ["S", "2i", 0.2789, 0.4215, 0.7785], ["S", "2i", 0.303, 0.9143, 0.937]], "relaxed_in": "r²SCAN+rVV10", "before_relaxation": {"source": "a guess, made by putting other elements into another crystal's structure, and relaxing or resizing it with learned potentials", "space_group": "P-1", "cell": {"a": 7.516, "b": 8.606, "c": 9.484, "alpha": 71.34, "beta": 81.49, "gamma": 67.34}, "sites": [["Rb", "2i", 0.036, 0.2496, 0.0804], ["Rb", "2i", 0.2197, 0.1816, 0.583], ["Au", "2i", 0.268, 0.661, 0.5756], ["Au", "2i", 0.4661, 0.2947, 0.1626], ["Sn", "2i", 0.3776, 0.7132, 0.197], ["S", "2i", 0.2202, 0.501, 0.2549], ["S", "2i", 0.2422, 0.8955, 0.3657], ["S", "2i", 0.2783, 0.4235, 0.7785], ["S", "2i", 0.3033, 0.906, 0.9454]]}}, "notes_on_the_results": {"notes": ["No moments survive from a start with parallel spins.", "The band gap is indirect, from the zone-boundary point k = (0, 0.5, 0) to Γ. The least direct gap lies at Γ. Here k is in the reciprocal axes of the conventional cell."], "on_the_method": {"known_error": "On compounds with a large volume per atom in our tests, it missed measured formation enthalpies by 0.06 eV per atom and volumes by 1.7% on average. Its competing phases and elements may have used any of our builds. Put on one zero, their energies agreed within 0.13 meV per atom in nine of ten, but about one magnetic run in fifty ended in another state."}}, "run_times": {"relaxation_and_ground_state": ["The learned potential PET-MAD, first guess at the structure, which DFT may not use (18 atoms): 9 s on 4 vCPUs (AMD EPYC).", "Our DFT code, r²SCAN+rVV10 single point, 2 runs (18 atoms): 11 s (3×3×3 k-mesh, spin-polarised) and 21 s (80 k-points) on 16 vCPUs (Intel Xeon).", "Our DFT code, r²SCAN+rVV10 single point (18 atoms, 18 k-points): 12 s on 4 vCPUs (Intel Xeon).", "Our DFT code, r²SCAN+rVV10 relaxation (18 atoms, 3×3×3 k-mesh, 6 steps): 14 s on 16 vCPUs (Intel Xeon).", "Our DFT code, r²SCAN+rVV10 single point with band energies, 2 runs (18 atoms, 3×3×3 k-mesh): 8 s (bands at 14 k-points) and 9 s (bands at 84 k-points) on 16 vCPUs.", "Our DFT code, r²SCAN+rVV10+SOC single point with band energies (18 atoms, 18 k-points, bands at 14 k-points): 16 s on 16 vCPUs (AMD EPYC).", "Together these used 22 vCPU-minutes."]}}